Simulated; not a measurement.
{"formula": "P4O7S", "space_group": "P-1", "property": "spin–orbit splittings at the band edges", "method": {"name": "r²SCAN with spin–orbit coupling", "program": "dft", "known_error": "In our tests on 11 semiconductors with no atom heavier than tellurium, r²SCAN's split-off energies were typically 5% under the measured ones (in Carrier and Wei, arXiv:cond-mat/0403409), while its gaps are usually too narrow, and its spin splittings have had only one test against measurement (Sakano et al., arXiv:1205.3005)."}, "notes": ["The bands, and so the gap, were made self-consistent with spin–orbit coupling, with no atom moved.", "The crystal has an inversion, which with time reversal keeps every level twofold, so no band's spins are split.", "Coordinates of k are in the reciprocal axes of the conventional cell.", "The remaining notes are on the crystal's structure and ground state.", "In a crystal of molecules, the gap in r²SCAN+rVV10 was typically 35 to 45% narrower than by G₀W₀ in our tests."], "structure": {"cell": {"a": 6.654, "b": 7.1, "c": 7.942, "alpha": 92.94, "beta": 104.65, "gamma": 94.32}, "sites": [["P", "2i", 0.132, 0.2692, 0.2765], ["P", "2i", 0.2063, 0.0244, 0.8504], ["P", "2i", 0.2387, 0.7493, 0.5907], ["P", "2i", 0.2765, 0.6424, 0.9452], ["O", "2i", -0.0078, 0.7093, 0.5639], ["O", "2i", 0.034, 0.0455, 0.2027], ["O", "2i", 0.0219, 0.6189, 0.8708], ["O", "2i", 0.256, 0.2229, 0.9113], ["O", "2i", 0.2795, 0.9657, 0.6788], ["O", "2i", 0.3078, 0.8798, 0.9844], ["O", "2i", 0.337, 0.6325, 0.7531], ["S", "2i", 0.3409, 0.7116, 0.3925]], "relaxed_in": "r²SCAN+rVV10", "starting_structure": "a calculated one from the Materials Project"}, "values": {"r²SCAN_gap_without_the_coupling_eV": 4.32, "r²SCAN_gap_with_the_coupling_eV": 4.32, "valence_top_at": "zone-boundary point k = (0.5, 0, −0.5)", "conduction_bottom_at": "zone-boundary point k = (0, 0, 0.5)", "valence_spin_splitting_meV": 0, "valence_spin_splitting_coefficient_α_eV_Å": 0, "conduction_spin_splitting_meV": 0, "conduction_spin_splitting_coefficient_α_eV_Å": 0}, "ground_state": {"method": "r²SCAN+rVV10", "program": "dft", "energy_above_hull_meV_per_atom": 80, "magnetic_order": "none"}, "notes_on_the_results": {"notes": ["Without the coupling, the valence edge at the zone-boundary point k = (0.5, 0, −0.5) has three levels within 251 meV. With it, the second pair of levels there lies 78 meV lower than the first, and the third 254 meV lower. The closest fit to one threefold level has a split-off energy of 28 meV. That doesn't count as a value, since unrelated levels can fit so small an energy by chance.", "Without the coupling, the conduction edge isn't a threefold level that lies clear of the other bands, so it gets no split-off energy."]}, "run_times": {"this_property": ["r²SCAN single point, 2 runs (24 atoms): 7 s (36 k-points) and 29 s (120 k-points) on 4 vCPUs.", "r²SCAN single point with band energies (24 atoms, 36 k-points, bands at 113 k-points): 14 s on 16 vCPUs (Intel Xeon).", "r²SCAN single point with band energies, 2 runs (24 atoms, 36 k-points): 13 s (bands at 15 k-points) and 19 s (bands at 29 k-points) on 4 vCPUs (AMD EPYC 9R45).", "r²SCAN+SOC single point with band energies (24 atoms, 36 k-points, with a search for the band edges over many further k-points): 24 s on 16 vCPUs (Intel Xeon).", "Together these used 15 vCPU-minutes."]}}